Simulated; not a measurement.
{"film": "amorphous Ga–Zn oxide (Ga:Zn = 1:5)", "defect": "one added H", "method": "Plane-wave PAW DFT in VASP 6.6.1, with the potentials In_d, Ga_d_GW, Zn, O and H, at 450 eV, in a periodic amorphous cell of about 72 metal atoms, made self-consistent at the one k-point (¼, ¼, ¼). Each run begins with a rough one in PBEsol, which in a charged cell gives a BRMIX warning, as it starts from neutral atoms. Every run is a single point at a structure that r²SCAN relaxed in our DFT code, in a cell that a learned potential had quenched. A defect's structure is a minimum from a search about one site. It needn't be the lowest there, nor its charge the stable one. The cell has one defect for about 100 O, and a uniform background cancels any charge. Its O are matched to the perfect film's by the least movement, which also names any vacant site, and a distance from the defect is from the nearest of that site and its H. r²SCAN and LAK are meta-GGAs, and HSE06 is a screened hybrid. A quadrupole coupling, as NMR sees it, is C_Q = eQV_zz/h, where V_zz is the largest principal value in size of the electric field gradient at the nucleus, with the atoms at rest and no spin. η is that tensor's asymmetry, from 0 to 1, and near 1 the sign of C_Q means little. Q is 2.85783 for ²H, −25.58 for ¹⁷O, 772 for ¹¹⁵In, 107 for ⁷¹Ga and 122 for ⁶⁷Zn, in mb (Pyykkö, Mol. Phys. 116, 1328, 2018), the last good to 8%. The cores are frozen, so their polarisation is left out. The atoms described are any H, any hydroxyl's O, the nearest metal to any H on metal and, where electrons are trapped, the nearby metal or pair of metals whose spheres gain most s electrons in r²SCAN. Beside an H, those must also match the metals that hold the electrons in our DFT code. If that leaves no O or no metal, the most changed one is added, which is that within 4 Å whose 1s level the defect moves most, up or down. In, Ga and Zn count as bonded to O within 2.65, 2.35 and 2.5 Å, and to H within 2.45, 2.2 and 2.25, and H to O within 1.3.", "film's_making": "The film is modelled by 7 cubic, periodic and stoichiometric cells of 150 atoms, with no surface and no hydrogen of their own. A learned potential cooled each from a melt, at 30 K/ps from 1,900 to 700 K, at no pressure. Most compositions were cooled more slowly, but those like this one then tend to crystallise. 1 more of this film's cells was dropped for beginning to crystallise. r²SCAN relaxed the cells to zero pressure, though a cube keeps a shear stress of about 1 GPa, and aged them: it put a vacancy (neutral, and +2) or a proton at each O, or a hydride beside each metal atom, relaxed, undid that and relaxed again, and kept any form that was over 0.04 eV lower with no O–O or metal–metal bond. A wider search can still find lower ones. A sputtered or ALD film isn't made so, and its structure may differ.", "known_errors": "Against PySCF's r²SCAN with all electrons in 11 small molecules, the gradients at In, Ga and Zn were on average 10 to 12% too small with the usual potentials, and 2 to 4% with semicore ones, which free the next s and p shells. With either they were about 4% too small at O, and 3% too large at H. In four cells of amorphous InGaZnO₄, semicore potentials raised In's by 10%, Ga's by 9% and Zn's by 4%. No value here is corrected for that. In five defects' cells with the usual potentials, a cutoff of 600 eV or four k-points moved an element's in r²SCAN by under 1% on average. No larger cell was tried, and no second code has repeated a film.", "lab_check": "Against seven measured couplings of Zn, Ga and O in crystalline oxides and hydroxides, r²SCAN's median miss was 20%, which misses our bar of 15%, LAK's 20% and HSE06's 18%. r²SCAN's were 20 to 26% too small at three Ga, 43% at the one Zn, and up to 17% too large at three O. With semicore potentials, which we tried afterwards, its median miss was 18%. We found none at In or H, or in a film.", "series": "Quadrupole couplings: added H atoms in amorphous Ga–Zn oxide (Ga:Zn = 1:5)", "cell": {"name": "cell 6, site 91", "atoms_with_no_defect": "Ga12 Zn60 O78", "side_Å": 12.24, "film's_density_g/cm³": 5.27}, "charge": "−1", "hydrogen_is": "H on metal", "atoms_within_4_Å_of_the_defect_or_described_below,_by_their_numbers_in_this_cell,_xyz_in_Å": "H 150: 0.00 0.00 0.00; Zn 44: 1.25 0.53 1.00; Ga 5: -1.25 0.91 -0.87; Zn 31: 1.23 -1.81 -0.48; O 132: -2.07 1.08 0.93; O 99: 0.07 2.06 -1.59; O 145: -0.50 -2.62 -0.23; O 143: -1.65 -0.56 -2.04; O 89: 1.95 -1.31 1.33; O 104: 1.59 -0.57 -2.18; O 115: 2.29 1.77 0.00; O 91: 0.64 1.16 2.70; Zn 39: 1.90 1.34 -1.94; Zn 41: -1.23 0.70 2.72; Zn 19: 0.57 -1.65 2.66; Zn 23: -1.80 -2.42 1.13; O 128: -1.36 -1.26 2.71; Zn 57: -0.03 -0.84 -3.25; Zn 36: 1.02 3.23 -0.21; Zn 48: -1.48 -2.76 -1.87; O 134: -2.54 2.12 -1.60; Zn 47: -3.65 -0.11 0.99", "about_this_form": ["This form came from a search for H on metal, which usually isn't the lowest at this charge: in r²SCAN a hydroxyl beside a metal–metal bond is often lower."], "nuclei": [{"nucleus": "²H of atom 150", "is": "an H on metal", "neighbours_(and_how_many_O_each_metal_has)": "Zn at 1.69 Å (3 O), Ga at 1.78 Å (4 O), Zn at 2.24 Å (4 O); nearest O at 2.51 and 2.60 Å", "C_Q_MHz": {"r²SCAN": 0.058, "LAK": 0.06, "HSE06": 0.061}, "η": {"r²SCAN": 0.39, "LAK": 0.38, "HSE06": 0.39}}, {"nucleus": "¹⁷O of atom 132", "is": "the most changed O within 4 Å", "neighbours_(and_how_many_O_each_metal_has)": "Ga at 1.98 Å (4 O), Zn at 1.99 Å (4 O), Zn at 2.01 Å (4 O), Zn at 2.01 Å (4 O)", "from_the_defect_Å": 2.51, "in_the_perfect_film": "Ga at 1.91 Å (4 O), Zn at 2.02 Å (4 O), Zn at 2.07 Å (4 O), Zn at 2.08 Å (4 O)", "moved_from_there_Å": 0.17, "in_the_perfect_film_in_r²SCAN": {"C_Q_MHz": -3.34, "η": 0.86}, "C_Q_MHz": {"r²SCAN": 3.34, "LAK": 3.23, "HSE06": 3.41}, "η": {"r²SCAN": 0.64, "LAK": 0.65, "HSE06": 0.64}}, {"nucleus": "⁶⁷Zn of atom 44", "is": "the nearest metal to an H on metal", "neighbours": "O at 1.90, 1.92 and 2.00 Å; H at 1.69 Å; nearest metal Zn at 2.77 Å", "from_the_defect_Å": 1.69, "in_the_perfect_film": "O at 1.87, 1.88, 2.01 and 2.14 Å; nearest metal Zn at 2.76 Å", "moved_from_there_Å": 0.81, "in_the_perfect_film_in_r²SCAN": {"C_Q_MHz": 34.4, "η": 0.73}, "C_Q_MHz": {"r²SCAN": 18.3, "LAK": 18.3, "HSE06": 18.3}, "η": {"r²SCAN": 0.62, "LAK": 0.61, "HSE06": 0.63}}], "other_atoms_within_4_Å": {"columns": "the atom (and its neighbours), its distance from the defect in Å, C_Q in MHz in the perfect film in r²SCAN, the same here in r²SCAN, LAK and HSE06, and η here in r²SCAN", "rows": ["Ga 5 (4 O and 1 H, was 4 O) 1.78 7.3 -6.7 -6.9 6.8 0.98", "Zn 31 (4 O and 1 H, was 4 O) 2.24 22.8 18.3 18.7 18.8 0.95", "O 99 (GaZn3) 2.60 -3.83 -2.48 -2.38 -2.57 0.90", "O 145 (Zn3) 2.68 5.34 5.82 5.47 5.90 0.54", "O 143 (GaZn3) 2.68 3.27 2.66 2.50 2.76 0.52", "O 89 (Zn4) 2.70 -1.68 -1.74 -1.70 -1.77 0.96", "O 104 (Zn4) 2.76 -1.98 -2.07 -2.03 -2.07 0.06", "O 115 (Zn4) 2.90 2.47 1.30 1.17 1.38 0.82", "O 91 (GaZn2) 3.01 3.54 3.15 2.89 3.22 0.91", "Zn 39 (4 O) 3.03 13.6 14.2 14.6 14.6 0.54", "Zn 41 (4 O) 3.06 -19.4 14.5 15.0 14.7 0.81", "Zn 19 (4 O) 3.18 16.6 18.7 19.0 19.1 0.59", "Zn 23 (4 O) 3.22 -21.8 -22.5 -22.8 -23.8 0.73", "O 128 (Zn4) 3.28 2.14 -2.09 -2.09 2.11 0.95", "Zn 57 (4 O) 3.35 12.7 12.2 12.5 12.5 0.65", "Zn 36 (4 O) 3.40 29.7 27.1 27.5 27.5 0.16", "Zn 48 (4 O) 3.65 29.8 25.0 25.6 25.8 0.50", "O 134 (GaZn2) 3.67 3.38 3.04 2.81 3.18 0.42", "Zn 47 (4 O) 3.79 -14.0 -14.8 -15.1 -15.4 0.83"]}, "run_times": ["r²SCAN ground state, with core levels and field gradients, in VASP, 2 runs (150 to 151 atoms): 452 to 498 s each on 16 vCPUs (AMD EPYC, Intel Xeon).", "LAK ground state, with core levels and field gradients, in VASP (151 atoms): 449 s on 16 vCPUs (AMD EPYC).", "HSE06 ground state, with core levels and field gradients, in VASP (151 atoms): 2,858 s on 16 vCPUs (Intel Xeon)."]}